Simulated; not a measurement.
{"formula": "La6NiAu2", "space_group": "P2_1/c", "property": "magnetic ground state among collinear orders", "method": {"name": "r²SCAN", "program": "dft", "known_error": "On metals with no moment on V to Ni or in an f shell in our tests, it told rightly whether a magnet has a net moment or is an antiferromagnet in 4 of 7, gave moments to 7 of 18 that have no magnetic order, and made weak magnets' moments several times too large. Its competing phases and elements may have used any of our builds. Put on one zero, their energies agreed within 0.13 meV per atom in nine of ten, but about one magnetic run in fifty ended in another state."}, "notes": ["The values with spin–orbit coupling rest on a further run, with no atom moved and the spins started along c. All the others leave it out.", "The polarisation is averaged over about 0.1 eV."], "caution": "Some of these results are doubtful; see the notes after them.", "structure": {"cell": {"a": 7.079, "b": 7.489, "c": 12.393, "beta": 120.06}, "sites": [["La", "4e", 0.119, 0.0242, 0.2581], ["La", "4e", 0.2439, 0.6806, 0.0678], ["La", "4e", 0.3655, 0.1873, 0.0608], ["Ni", "2a", 0, 0, 0], ["Au", "4e", 0.322, 0.1047, 0.7705]], "relaxed_in": "r²SCAN", "starting_structure": "a calculated one from the Alexandria database"}, "values": {"magnetic_order": "ferromagnetic", "kind_of_order_is_decided_in_this_method": false, "net_moment_μB_per_formula_unit": 0.31, "magnetisation_T": 0.013, "spin_polarisation_at_fermi_level_percent": 3, "with_spin_orbit": {"net_spin_moment_μB_per_formula_unit": 0.42}, "without_it_on_the_same_k_points": {"net_spin_moment_μB_per_formula_unit": 0.41}, "list_of_orders": [{"order": "parallel spins", "energy_meV_per_magnetic_atom": 0}, {"order": "no moments", "energy_meV_per_magnetic_atom": 3.0}]}, "ground_state": {"method": "r²SCAN", "program": "dft", "energy_above_hull_meV_per_atom": 43}, "notes_on_the_results": {"notes": ["By their coarse meshes of k-points, the list's energies can be several meV off.", "The magnetic order is undecided, since the lowest states are too close to rank with confidence. One of them has no moments, and the values are for another. The moment lies between the atoms. DFT often gives a metal weak moments that the real one lacks, so this one's may not be real.", "No state is clearly lower than this one, of those found from 11 collinear starts. The list's distances and energies, per magnetic atom, are from rougher runs with fewer k-points, on the structure relaxed from parallel spins. With the full k-points, and relaxed only where that promised a gain, the best other state lies 2.9 meV per magnetic atom higher. Most of the moment lies outside the spheres of the atoms that count as magnetic, so these energies aren't couplings between those atoms' spins. One rougher run, whose opposed spins are slight within the atomic spheres, ended 2.8 meV per magnetic atom above parallel spins, and isn't counted among the other states. The atoms that count as magnetic here are 1/3 of the La and all of the Ni."]}}